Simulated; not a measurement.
{"fragment": "cyclo[CH(Si)CHCHCHCH]", "formula": "SiC5H5", "face": "CsCl-type RuSi(110)", "about": "Part of a network of reactions for the thermal atomic layer deposition of RuSi on itself. The slab was cut from the crystal at rev-vdW-DF2's lattice (a = 2.931 Å), and is 6.3 Å thick, with its lowest 50% of atoms held and Ru and Si outermost. In rev-vdW-DF2 it had the lowest surface energy of 8 endings of 5 low-index faces that aren't polar, each in its smallest cell, at chemical potentials midway between those of the film's equilibria with its two neighbouring solids. In rev-vdW-DF2's tests of this slab with Cl, CO and an adatom, a finer k-mesh than the energies' moved an energy of adsorption by up to 0.03 eV (1.5%), a wider cell (where the site was the same) by 0.02 eV (1.1%), and more held layers by 0.04 eV (2.2%), where the percentages are of those energies' mean size. The film is taken to be this form of the crystal, though it may grow in another, or be amorphous.", "method": "Plane-wave PAW DFT. rev-vdW-DF2 made the structures and vibrations, from starts that learned potentials proposed, and r²SCAN+rVV10, optB88-vdW and RPBE are single points on those structures. optB88-vdW is close kin to rev-vdW-DF2, so their agreement shows little, and RPBE has no dispersion, so it binds large fragments too weakly. A star marks what is adsorbed. Each fragment is alone in its cell on a clean face, where a film that grows is crowded and rough. Energies are electronic, with no zero-point energy unless they say so. The slab is Ru32Si32, with its lowest 32 atoms held, in a cell of 0.97 nm² by 22.5 Å, with a dipole correction. Its k-mesh is 2×2 shifted for structures and 3×3 for energies, which are extrapolated from a Gaussian smearing of 0.2 eV. Each energy had a search for lower electronic states. rev-vdW-DF2's also tested for a magnet, and the other methods have spin only where it found one. Free molecules and solids were relaxed in rev-vdW-DF2 too, in cells and meshes of their own, and each method has one cutoff for them and the slab. Atoms count as bonded within 1.22 times the sum of their covalent radii plus 0.1 Å, and hollows of different stacking aren't told apart. Wavenumbers are with the slab held still, so by the reduced mass the stretch of a bond to one of its atoms is too low, by up to about half where that atom is much the lighter.", "search": "The learned potential PET-MAD relaxed 64 starts, which were made by docking it at random sites. It then tried 32 changes to the lowest. Another learned potential relaxed 96 more starts. DFT relaxed 2 of the proposed structures.", "known_errors": ["Against 9 binding energies of H, O and small molecules on Ru, Rh and Ir, derived from measurements, the mean absolute error was 0.33 eV (29% of the mean size) in rev-vdW-DF2, 0.49 (43%) in r²SCAN+rVV10, 0.33 (29%) in optB88-vdW and 0.29 (25%) in RPBE. In rev-vdW-DF2, all of them were too strong. RPBE's error is mostly that of NH₃ and two alkanes, which it binds too weakly or not at all. In rev-vdW-DF2, 7 differences between them of over 0.2 eV (0.61 on average) were 25% off, and 100% had the right sign. So rev-vdW-DF2 missed our pass mark (0.2 eV and 25%, with differences under 50% off and 85% right in sign). Trends between faces are barely tested. No measured case had a halogen, a precursor or a large ligand, or was on Mo or a compound.", "A random 75 early fragments were searched again, about three times as hard and from another seed. In rev-vdW-DF2 that found a state over 0.1 eV lower (3% of a mean formation energy) in 6 of them, by at most 0.8 eV. The larger ones among them had had about 50 to 65 starts on PET-MAD, where later ones have 112."], "first_starts_that_became_something_else_on_PET-MAD": {"[CH]1[CH][CH]2[Si][CH]2[CH]1*": 13, "[CH]1[CH][CH]2[CH]3[CH]1[Si]23*": 7, "[CH]1[CH]2[CH]3[CH]4[CH]1[Si]234*": 6, "(Cp)* + Si*": 4, "others": 2}, "formation_energy_eV": {"reaction": "SiH4(g) + 5 CH4(g) → cyclo[CH(Si)CHCHCHCH]* + 9.5 H2(g)", "rev-vdW-DF2": 4.67, "r²SCAN+rVV10": 5.46, "optB88-vdW": 4.94, "RPBE": 6.83, "range": "2.16 eV, 39% of their mean size (0.79 eV without RPBE)", "signs": "agree"}, "in_rev-vdW-DF2": {"bonded": "Si to 2 Ru and 1 Si; C to 1 Ru (×4)", "bonds_to_the_slab_Å": {"Si1–Ru(s)": [2.39, 2.4], "Si1–Si(s)": [2.46], "C4–Ru(s)": [2.33], "C6–Ru(s)": [2.28], "C8–Ru(s)": [2.28], "C10–Ru(s)": [2.34]}, "own_bonds_Å": {"Si1–C2": 1.97, "C2–C4": 1.52, "C4–C6": 1.42, "C6–C8": 1.49, "C2–C10": 1.52, "C8–C10": 1.42}, "bader_charge_e": 0.01, "bader_charges_e": {"Si1": 0.82, "C2": -0.57, "C4": -0.12, "C6": -0.12, "C8": -0.12, "C10": -0.12}, "work_function_eV": {"clean": 5.14, "with_it": 4.2}, "d_band_centre_of_the_bonded_atoms_when_clean_eV": -1.33, "largest_move_of_a_slab_atom_Å": 0.25, "wavenumbers_cm-1": "141 143 178 227 264 286 328 356 396 572 612 740 757 790 793 862 906 909 957 957 1034 1036 1049 1143 1223 1295 1321 1373 2849 3079 3085 3095 3099", "structure_Å": "Si1 0.00 0.00 1.72; C2 1.47 -1.04 2.52; H3 1.32 -0.93 3.62; C4 2.90 -0.59 2.22; H5 3.26 0.36 2.61; C6 3.73 -1.74 2.14; H7 4.77 -1.77 2.48; C8 2.87 -2.95 2.14; H9 3.24 -3.92 2.48; C10 1.51 -2.54 2.23; H11 0.73 -3.19 2.60; Si(s) 1.22 -0.87 -0.24; Ru(s) 0.31 1.58 -0.06; Ru(s) -1.39 -0.82 -0.06; Ru(s) 3.67 -0.85 0.04; Ru(s) 2.02 -3.19 0.04"}, "doubts": ["Some of these results are doubtful; see the notes after them."], "notes_on_the_results": {"doubts": ["In DFT 1 of its 2 starts didn't stay whole, and the lowest of those became [CH]1[CH][CH]2[Si][CH]2[CH]1*, so this minimum may be a high and short-lived one, whose energy is no guide to how strongly the face binds it."]}, "run_times": ["a search for a fragment's poses with the learned potential PET-MAD (75 atoms): 180 s on 16 vCPUs (AMD EPYC).", "relaxations with a learned potential, and not DFT (75 atoms): 18 s on one shared H100.", "rev-vdW-DF2 relaxation of a slab, 3 runs (64 to 75 atoms): 22 to 363 s each on 16 vCPUs (AMD EPYC, Intel Xeon).", "rev-vdW-DF2 single point on a slab, with a search for lower electronic states, 3 runs (64 to 75 atoms): 13 to 147 s each on 16 vCPUs (AMD EPYC).", "r²SCAN+rVV10 single point on a slab, with a search for lower electronic states, 2 runs (64 to 75 atoms): 57 to 74 s each on 16 vCPUs (AMD EPYC).", "optB88-vdW single point on a slab, with a search for lower electronic states, 2 runs (64 to 75 atoms): 25 to 47 s each on 16 vCPUs (AMD EPYC, Intel Xeon).", "RPBE single point on a slab, with a search for lower electronic states, 2 runs (64 to 75 atoms): 15 to 35 s each on 16 vCPUs (AMD EPYC, Intel Xeon).", "rev-vdW-DF2 force constants of an adsorbate by finite differences in the DFT code, 2 runs (75 atoms): 357 to 408 s each on 16 vCPUs (AMD EPYC, Intel Xeon)."]}